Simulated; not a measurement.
{"formula": "KC6OF5·2H2O", "space_group": "C2/c", "property": "band gap", "method": {"name": "HSE06, without phonons or spin–orbit coupling, but for the values that name the coupling", "program": "dft", "known_error": "In our tests on 150 semiconductors to which it gave 1 to 4 eV, HSE06 missed the measured gap by 0.3 eV on average, and was up to about 1 eV too narrow in ionic ones."}, "values": {"band_gap_eV": 3.74, "gap_type": "direct", "valence_top_at": "Γ", "conduction_bottom_at": "Γ", "least_direct_gap_eV": 3.74, "band_gap_with_spin_orbit_eV": 3.74}, "structure": {"cell": {"a": 9.208, "b": 18.147, "c": 6.775, "beta": 132.77}, "sites": [["K", "4e", 0, 0.0684, 0.25], ["H", "8f", 0.1616, 0.4772, 0.7464], ["H", "8f", 0.1628, 0.4634, 0.0833], ["C", "4e", 0, 0.6471, 0.25], ["C", "4e", 0, 0.8041, 0.25], ["C", "8f", 0.0674, 0.2348, 0.6496], ["C", "8f", 0.0682, 0.311, 0.6517], ["O", "4e", 0, 0.5752, 0.25], ["O", "8f", 0.2496, 0.4895, 0.2552], ["F", "4e", 0, 0.8781, 0.25], ["F", "8f", 0.135, 0.1981, 0.5538], ["F", "8f", 0.1404, 0.3467, 0.5602]], "relaxed_in": "r²SCAN+rVV10", "starting_structure": "a calculated one from the Materials Cloud three-dimensional crystals database, as copied in the data set Massive Atomic Diversity"}, "ground_state": {"method": "r²SCAN+rVV10", "program": "dft", "energy_above_hull_meV_per_atom": 336, "band_gap_eV": 2.77, "magnetic_order": "none"}, "notes_on_the_results": {"notes": ["Spin–orbit coupling doesn't change the gap in r²SCAN on this structure, and so is taken not to change HSE06's."]}, "run_times": {"this_property": ["HSE06 single point with band energies (38 atoms, 32 k-points, bands at 2 k-points): 28 s on 16 vCPUs (AMD EPYC).", "r²SCAN single point (38 atoms, 24 k-points): 13 s on 4 vCPUs (AMD EPYC).", "r²SCAN single point (38 atoms, 96 k-points): 12 s on 16 vCPUs (AMD EPYC).", "r²SCAN single point with band energies, 2 runs (38 atoms, 24 k-points): 6 s (bands at 5 k-points) and 10 s (bands at 66 k-points) on 16 vCPUs (AMD EPYC).", "r²SCAN+SOC single point with band energies (38 atoms, 24 k-points, with a search for the band edges over many further k-points): 21 s on 16 vCPUs (AMD EPYC).", "Together these used 21 vCPU-minutes.", "Of these, the runs added for a study of the band edges with spin–orbit coupling (methods run: r²SCAN, r²SCAN+SOC) used 14 vCPU-minutes.", "A calculation may also rest on runs that weren't added for it."]}}